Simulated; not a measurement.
{"material": "amorphous Ge₃₀As₅Se₆₅", "nominal_atomic_percent": {"As": 5.0, "Ge": 30.0, "Se": 65.0}, "how_its_cells_were_made": "A learned potential (a NEP) cooled 6 melts of about 100 atoms (starting temperature 1200 K) at 0.7 K/ps, under 0.3 GPa, and another, PET-MAD, annealed them. VASP, in r²SCAN+rVV10 without spin, then relaxed each glass's atoms and volume at 0 K. The melts were cooled under a load, which was chosen to bring six trial glasses near their measured densities. So fast a quench leaves more disorder than a real glass has, and the composition may really crystallise or unmix.", "cell": "Number 3 of 6. One cell's values scatter about the glass's.", "atoms_in_the_cell": {"As": 4, "Ge": 30, "Se": 64}, "structure": {"method": "A learned potential's quench, last relaxed in r²SCAN+rVV10 by our DFT code.", "cubic_cell_side_angstrom": 14.423, "positions_angstrom": {"As": [[7.62, 11.7, 2.3], [0.87, 1.78, 5.33], [4.56, 10.1, 1.22], [11.26, 2.13, 8.13]], "Ge": [[5.5, 8.45, 8.3], [4.39, 0.66, 11.1], [10.63, 3.8, 1.65], [2.49, 7.79, 2.29], [5.36, 6.97, 10.89], [0.32, 11.45, 5.98], [7.76, 13.92, 11.21], [2.29, 7.36, 12.97], [8.81, 8.36, 2.63], [5.83, 13.21, 8.49], [6.71, 0.76, 2.89], [11.43, 9.24, 12.24], [1.4, 1.24, 13.2], [8.72, 8.08, 9.99], [13.47, 9.55, 8.88], [12.27, 2.1, 14.21], [4.08, 2.99, 3.18], [9.31, 5.97, 5.07], [9.14, 2.78, 5.27], [1.06, 4.43, 11.13], [3.98, 11.39, 6.83], [9.84, 6.96, 0.15], [13.75, 11.63, 2.36], [13.07, 13.98, 4.18], [11.43, 7.79, 7.65], [0.79, 10.68, 14.42], [4.85, 1.74, 0.03], [10.38, 0.92, 11.22], [1.09, 2.96, 8.44], [2.17, 4.97, 4.54]], "Se": [[13.52, 9.82, 11.22], [2.88, 3.81, 9.7], [0.88, 10.85, 8.23], [0.7, 13.6, 3.11], [12.82, 4.21, 0.8], [0.56, 4.09, 6.2], [11.39, 10.13, 7.92], [8.27, 1.69, 10.44], [4.49, 0.75, 3.8], [14.0, 9.97, 4.31], [8.23, 13.59, 3.7], [4.81, 7.75, 1.89], [11.22, 6.89, 12.68], [13.7, 3.55, 9.79], [5.16, 6.13, 8.66], [11.6, 12.82, 2.8], [1.29, 6.65, 0.62], [0.64, 6.74, 11.36], [1.27, 3.59, 13.33], [10.88, 7.7, 5.37], [7.9, 12.49, 9.33], [11.76, 0.24, 9.39], [2.04, 0.15, 11.18], [3.93, 11.94, 9.15], [9.57, 13.5, 12.67], [7.61, 2.89, 3.44], [13.64, 8.81, 0.3], [7.79, 8.96, 7.97], [2.82, 0.62, 0.59], [4.94, 2.63, 12.28], [9.9, 0.92, 6.41], [4.23, 9.06, 6.43], [10.99, 7.48, 2.17], [11.84, 10.38, 14.28], [7.62, 6.64, 11.55], [7.49, 6.74, 3.83], [6.71, 0.36, 0.57], [2.3, 10.19, 2.22], [8.86, 4.82, 0.46], [11.26, 2.91, 12.25], [5.14, 1.05, 8.89], [1.77, 3.44, 2.77], [5.95, 12.61, 6.22], [9.48, 10.03, 11.17], [10.6, 1.46, 1.41], [2.43, 12.41, 5.37], [4.46, 4.55, 4.95], [1.4, 7.19, 4.34], [0.96, 0.81, 7.59], [8.89, 10.35, 3.86], [10.3, 6.49, 9.24], [8.68, 4.54, 6.83], [8.05, 8.54, 0.38], [13.09, 13.08, 6.38], [2.62, 9.65, 12.94], [4.22, 5.97, 12.7], [5.36, 11.38, 3.11], [5.59, 13.32, 12.12], [10.8, 4.25, 4.07], [4.83, 9.23, 10.45], [13.75, 0.25, 13.9], [13.0, 1.89, 4.59], [13.72, 7.35, 7.99], [5.18, 3.77, 1.24]]}}, "density": {"method": "The volume that VASP's r²SCAN+rVV10 gave after the learned potential's quench.", "known_error": "It was about 4% under the measured density in 32 chalcogenide glasses and films.", "g_per_cm3": 4.17}, "thermal_conductivity": {"method": "Calculated by the harmonic theory of Allen and Feldman, in r²SCAN+rVV10 without spin, by our plane-wave PAW DFT code. That relaxed the cell's atoms again at its volume, to 0.003 eV/Å, and found its force constants by perturbation theory, at 300 eV and Γ. They were interpolated to 4×4×4 wavevectors. The long-ranged forces of the Born charges are left out in this cell, where the filled and empty levels at that k-point, which may be a defect's, lie within 0.5 eV, and the levels there are smeared by 0.05 eV. A mode's diffusivity sums its couplings to the others by the heat flux, and we gave that sum's delta function a Gaussian's standard deviation of 0.43 meV, which is four spacings of the lower half of the modes. The modes have Bose–Einstein statistics, and the structure is frozen at every temperature. Anharmonicity, the long free paths of sound waves, any electrons' heat and a film's interfaces are left out.", "known_error": "It usually reads low, and it failed its check on changes. For about 35 chalcogenide glasses and films at room temperature, it gave a median of about 0.75 of the measured value, and 0.6 to 1.15 for eight in ten. Most bulk selenides read about 0.7, as did Ge₂Sb₂Te₅, the best-measured film, while one laboratory's films and two Te-rich glasses mostly read high. It followed the changes among bulk Ge–Ga–Se glasses, but among like tellurides it did worse than assuming none. Other temperatures are unchecked, and many such glasses soften or crystallise below 600 K.", "at_300_k_w_per_m_k": 0.151, "along_x_y_and_z_at_300_k_w_per_m_k": [0.156, 0.135, 0.161], "by_temperature_w_per_m_k": {"100 K": 0.133, "150 K": 0.143, "200 K": 0.147, "250 K": 0.149, "300 K": 0.151, "400 K": 0.152, "500 K": 0.153, "600 K": 0.153}}, "run_times": ["r²SCAN+rVV10 relaxation, perturbation theory and Allen–Feldman sums in our DFT code (98 atoms): 932 s on 16 vCPUs (AMD EPYC)."]}